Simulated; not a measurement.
{"series": "Cl adatoms on metals' bcc (100) faces", "what_changes": "the substrate's metal", "about": "These values are gathered from the members' own records, and the series may have further members that aren't given here. A pair of members is compared in the methods that have both. The methods disagree on it if two put it in opposite orders, each by more than any stated margin, and it's otherwise too close to tell if one is within that margin. Signs are counted likewise. A percentage is null where the mean size is within the margin. Agreement between methods doesn't show that they're right.", "quantities": [{"quantity": "barrier for hopping, in the easiest direction, in eV"}, {"quantity": "adsorption energy, in eV", "methods_and_checks": ["Plane-wave PAW in the DFT code. Sites and paths were searched on a learned potential that was corrected to each member's first method, and were converged in every semilocal one, while any hybrid's values are single points. An adsorption energy is from the clean slab and the free atom, and is negative where the atom binds. Against 26 measured adsorption energies of metal atoms, nearly all on metals, r²SCAN+rVV10's median error is 26% (0.53 eV; always guessing the measured median gives 15%), and it binds too strongly in 21. That misses our mark of 10%."], "members": [{"member": "Fe(100)", "r²SCAN+rVV10": -4.228}, {"member": "Mo(100)", "note": "Its own record lists a doubt.", "PBEsol": -4.871, "r²SCAN+rVV10": -4.829}, {"member": "Ta(100)", "r²SCAN+rVV10": -4.864, "PBEsol": -4.831}, {"member": "W(100)", "note": "Its own record lists a doubt.", "r²SCAN+rVV10": -4.884, "PBEsol": -4.839}], "agreement": {"margin": 0.02, "all methods": {"on_each_member's_sign": {"agree": 4, "disagree": 0}, "on_each_pair's_order": {"agree": 3, "disagree": 2, "too_close_to_tell": 1}}}}, {"quantity": "barrier for hopping, in any other direction, in eV"}]}